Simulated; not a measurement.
{"formula": "Ca2MgIr2", "space_group": "Immm", "property": "Mössbauer parameters", "of": {"nucleus": "193Ir"}, "method": {"name": "r²SCAN", "program": "dft", "known_error": "These runs use the DFT code's usual PAW data, as the ground state did."}, "notes": ["The hyperfine field rests on the calculated magnetic order, leaves out its orbital and dipolar parts, which can be as large, and isn't given as a value. It has hardly been tested at this nucleus, and may be several times off.", "Spin–orbit coupling is left out, which can move the gradients at and beside Ir. In our tests it moved some heavy elements' by next to nothing, and Bi's in Bi₂Se₃ by over half.", "The gradients are those of the magnetic state, whose order, uneven filling of the orbitals or slight distortion can give a site a gradient or an asymmetry that the structure's symmetry forbids."], "caution": "The crystal's structure or ground state is in some doubt; see the notes after the results.", "values": {"sites": {"Ir": {"isomer_shift_mm_per_s": 1.71, "quadrupole_splitting_mm_per_s": -2.99, "Vzz_1e21_V_per_m2": -18.0, "asymmetry": 0.69, "Vzz_axis": "along b (towards a neighbouring Ir)", "contact_hyperfine_field_T": null}}}, "structure": {"cell": {"a": 4.367, "b": 5.547, "c": 8.852}, "sites": [["Ca", "4i", 0, 0, 0.3001], ["Mg", "2b", 0, 0.5, 0.5], ["Ir", "4g", 0, 0.2728, 0]], "relaxed_in": "r²SCAN", "starting_structure": "a calculated one, made by putting other elements into a structure from the Materials Project or the Crystallography Open Database and relaxing it with the learned potential PET-OMat"}, "ground_state": {"method": "r²SCAN", "program": "dft", "energy_above_hull_meV_per_atom": 15, "magnetic_order": "ferromagnetic", "kind_of_order_is_decided_in_this_method": false}, "notes_on_the_results": {"notes": ["The parameters are for atoms at rest. Velocities are for the γ ray of 73 keV. The splitting has the sign of eQVzz, for the ground level's tabulated quadrupole moment Q of +751 mb (Stone, IAEA, INDC(NDS)-0833, 2021).", "At Ir the calculation gives a contact hyperfine field of −0.7 T, counted as positive along the crystal's net spin moment.", "By Löwdin's projections in the DFT code, Ir's d orbitals hold 8.35 electrons, and dxy + dx²−y² − (dxz + dyz)/2 − dz² is +0.32, with z along the axis of Vzz. These counts move charge from anions to cations, so they compare only between sites with like neighbours, and to about 0.03 electron. A positive imbalance makes Vzz more positive, but uneven p orbitals, which aren't counted, often outweigh it.", "The isomer shift is against Ir metal, from the density at the nucleus by a straight line that is fitted to the measured shifts of 7 sites. So few sites make the known error itself unsure, and five of them are complex ions, which we calculated in salts of our own choice.", "The remaining notes are on the crystal's structure and ground state.", "The magnetic order is undecided, since the lowest states are too close to rank with confidence. DFT often gives a metal weak moments that the real one lacks, so this one's may not be real.", "The moments vanish in a run with spin–orbit coupling, so the magnetic order that is given may exist only without it."]}, "run_times": {"this_property": ["r²SCAN single point with electric field gradients (5 atoms, 4,000 k-points, spin-polarised): 2.5 min on 16 vCPUs (Intel Xeon).", "r²SCAN single point with electric field gradients on a coarser k-mesh as a check (5 atoms, 1,944 k-points, spin-polarised): 2.6 min on 4 vCPUs (Intel Xeon).", "r²SCAN single point (5 atoms, 960 k-points, spin-polarised): 69 s on 4 vCPUs (AMD EPYC).", "Together these used 55 vCPU-minutes."]}}